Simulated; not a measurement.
{"formula": "ScNiBi", "space_group": "F-43m", "property": "Bader charges", "method": {"name": "r²SCAN, with Bader's analysis of the density", "program": "our DFT code", "known_error": "In our tests on over 100 crystals, our DFT code's and VASP's mean charges of an element differed by 0.01 e in the median, and by about 0.3 e at most, in perchlorates, where our DFT code's match a calculation with all the electrons."}, "notes": ["A Bader charge is not an oxidation state: in a salt it's usually smaller, and in an alloy it also counts how the atoms share the space.", "Our own script averages the atoms' charges, and gives any maximum of the density on a bond between two like atoms of a non-metal or metalloid to those atoms.", "The values leave out spin–orbit coupling.", "The remaining notes are on the crystal's structure and ground state.", "Without spin–orbit coupling, the gap in r²SCAN of a compound of Pb, Bi or Po can be far wider than the real one, as it is in PbTe and Bi₂Te₃."], "values": {"mean_charges_e": {"Sc": 1.52, "Ni": -0.86, "Bi": -0.66}, "mean_basin_volumes_Å3": {"Sc": 11.8, "Ni": 17.6, "Bi": 30.5}}, "structure": {"cell": {"a": 6.21}, "sites": [["Sc", "4a", 0, 0, 0], ["Ni", "4c", 0.25, 0.25, 0.25], ["Bi", "4b", 0.5, 0.5, 0.5]], "relaxed_in": "r²SCAN", "starting_structure": "a calculated one from the Materials Project"}, "ground_state": {"method": "r²SCAN", "program": "our DFT code", "energy_above_hull_meV_per_atom": 0, "magnetic_order": "none"}, "run_times": {"this_property": ["Our DFT code, r²SCAN single point with Bader charges (3 atoms, 9×9×9 k-mesh): 3 s on 4 vCPUs (AMD EPYC)."]}}